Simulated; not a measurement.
{"material": "amorphous SiO₂/largely crystalline HfO₂ with an oxide layer of 50% Ba and 50% Nd", "family": "dipole layers between amorphous silica and largely crystalline hafnia", "design": {"dopant": "Ba", "codopant": "Nd", "share": 50}, "added_cations_1e14_per_cm2": {"Ba": 3.63, "Nd": 3.63}, "method": "Learned potentials made this structure. NEP89 quenched the two films, and PET-MAD relaxed them, and then, with every mass set to 25 u, melted the middle of the stack at 5000 K, held it at 3200 K for 4.5 ps, cooled it to 1400 K in 9 ps and then to 100 K, and relaxed it. r²SCAN in our DFT code at 500 eV (PAW, Γ point, dipole correction) then relaxed it for up to 12 steps, towards 0.12 eV/Å. Atoms tagged 0 stayed where the potentials put them, and those tagged 2 moved as one body. The undoped stacks' and crystalline oxides' values were calculated beforehand in our DFT code, with the same PAW files. A threshold shift is the vacuum step of a blank, which is the same stack with a layer of HfO₂, less this stack's. The learned potential is poor for open 4f shells, so it melted La in place of Nd, and only the DFT relaxation tells the two apart. There Nd is trivalent, with its 4f electrons held in the core, so their levels are left out of the gap.", "check_against_measurements": "This method missed its check: for six elements, differences between mean shifts were 0.32 V off, where 0.25 was allowed and predicting no change gives 0.44. That supports a large change's direction, and not its size. The other quantities are unchecked. No measured shift was compared for Ba. No measured shift was compared for Nd.", "limits": "There is no silicon channel, gate metal or fixed charge, and the layer was put at the interface by hand. The potentials have no explicit long-range electrostatics. PET-MAD's energies favour large dipoles more than r²SCAN's do, so it probably exaggerates differences between layers. The slab's free faces can set its gap. The melt's height is fixed by an assumed volume for each oxide, which the added thickness mostly repeats.", "note": "This is one small glass. Its step scatters from glass to glass by 0.6 to 1.2 V, depending on the layer, so only the mean of many is a prediction. A state's shares are as our DFT code divides it among the atoms, and another division would give other shares.", "caution": "Some of these results are doubtful; see the notes after them.", "zero_of_the_shifts": "The blank only adds HfO₂ to HfO₂, which should shift nothing, yet its vacuum step lies 0.26 ± 0.05 V from that of the stack with no layer, for an unknown cause. So the zero of these shifts is unsure by about that much, and those from the blank were mostly more negative than the measured ones.", "threshold_shift_of_all_cells_V": {"mean": -1.04, "standard_error": 0.076, "cells": 128, "mean_from_the_stack_with_no_layer": -0.775}, "r2SCAN": {"vacuum_step_hafnia_less_silica_eV": -0.296, "slab_gap_eV": 4.17, "highest_filled_state_shares": {"Si": 0.0, "O": 0.95, "Hf": 0.04, "Ba": 0.0, "Nd": 0.0}, "lowest_empty_state_shares": {"Si": 0.05, "O": 0.58, "Hf": 0.13, "Ba": 0.22, "Nd": 0.02}, "threshold_shift_V": -1.57, "largest_force_left_eV_per_angstrom": 0.491, "dopants": {"Ba": {"effective_coordination_number": 4.69, "oxygen_bond_angstrom": 2.645, "share_of_its_oxygens_on_Si": 0.74, "share_of_its_oxygens_on_Hf": 0.32}, "Nd": {"effective_coordination_number": 5.72, "oxygen_bond_angstrom": 2.394, "share_of_its_oxygens_on_Si": 0.38, "share_of_its_oxygens_on_Hf": 0.71}}, "Si_O_Si_bridges": 42, "oxygens_on_one_Si": 12, "O_O_bonds": 0}, "structure_from_the_learned_potentials": {"cell_angstrom": [10.5, 10.5, 30.0], "elements": "Si O O O O Si O Si O O O O O O O O Si O O O O Si Si O Si Si Si Si O O O O O O O O O Si O O O Si Si O O O Si O Si Si Si Si O O Si O O O O O O O Si Si O O Si Si O Si O O O O O O O Hf O O O O O O Hf Hf Hf Hf Hf Hf Hf O O Hf Hf Hf Hf Hf Hf Hf Hf Hf Hf O O O O O Hf O O O Hf O O Hf O O O O O O O O O O O O O Hf O O Hf O O O O O Hf O O O O O Ba Ba O O O Nd Ba Nd O O Ba O O O Nd Nd O O", "tags": "000001100110010111111111100010001000000110111110011101001001010011111110221112121112121112222121111112212212211121221112221222122211222211122112111111111111111111", "positions_angstrom": [[9.438, 1.567, 7.554], [3.667, 6.087, 7.713], [10.252, 8.343, 5.933], [7.912, 2.169, 7.706], [0.241, 3.894, 8.835], [2.54, 7.516, 12.927], [6.855, 5.837, 14.273], [0.986, 3.529, 7.461], [6.335, 0.138, 7.468], [6.62, 5.408, 11.615], [4.306, 0.321, 10.882], [3.45, 8.221, 9.236], [4.907, 9.695, 5.576], [1.274, 2.551, 10.824], [9.073, 8.654, 8.432], [0.591, 5.704, 13.866], [0.058, 6.221, 12.448], [6.903, 10.406, 10.982], [2.403, 7.99, 14.475], [2.192, 0.332, 12.579], [3.299, 6.101, 12.882], [7.355, 9.077, 11.807], [7.594, 5.374, 12.941], [9.171, 3.612, 10.479], [10.01, 4.876, 9.889], [6.342, 1.71, 7.823], [2.511, 9.424, 8.646], [1.383, 8.343, 6.136], [0.926, 7.603, 12.349], [2.467, 2.821, 7.584], [5.47, 8.047, 7.516], [5.261, 2.635, 7.007], [8.071, 3.822, 13.104], [9.355, 0.16, 6.773], [1.267, 4.969, 6.787], [10.402, 2.577, 6.698], [9.43, 6.233, 9.173], [3.481, 10.419, 5.988], [10.253, 1.352, 8.948], [1.982, 10.076, 10.034], [4.905, 6.295, 9.835], [2.72, 5.62, 6.466], [2.612, 1.082, 14.018], [6.149, 7.973, 11.677], [5.885, 1.808, 9.377], [3.548, 0.076, 14.942], [0.768, 4.352, 14.724], [7.583, 8.795, 6.188], [6.082, 9.27, 6.653], [5.772, 1.068, 10.826], [2.968, 10.08, 11.36], [8.652, 7.623, 9.556], [2.229, 6.995, 5.703], [9.541, 1.635, 11.839], [9.071, 9.065, 6.844], [2.196, 9.582, 5.418], [0.009, 3.289, 13.751], [1.453, 8.596, 7.742], [3.56, 4.339, 5.8], [7.149, 7.075, 9.477], [3.37, 10.364, 7.628], [8.704, 8.461, 10.97], [4.518, 7.212, 8.525], [3.714, 2.834, 6.487], [8.44, 1.604, 14.237], [0.479, 5.397, 11.108], [9.141, 2.559, 13.173], [6.191, 6.676, 10.724], [3.491, 2.358, 13.651], [10.275, 2.268, 10.427], [5.775, 2.17, 11.958], [3.457, 1.497, 5.557], [0.274, 9.794, 22.556], [3.778, 2.021, 22.764], [3.242, 8.87, 18.426], [9.381, 1.795, 17.093], [7.234, 1.225, 18.919], [7.277, 0.548, 24.144], [7.828, 8.22, 18.304], [7.273, 9.794, 22.557], [9.204, 0.636, 20.478], [5.294, 8.83, 20.861], [4.003, 0.996, 19.295], [5.525, 6.955, 24.575], [7.173, 4.617, 20.424], [3.776, 0.547, 24.143], [9.023, 2.101, 19.091], [9.277, 7.37, 19.226], [3.083, 8.978, 16.077], [2.025, 8.386, 23.04], [9.026, 3.139, 23.06], [9.024, 4.513, 24.529], [2.027, 1.698, 24.58], [1.979, 7.354, 18.967], [5.526, 8.385, 23.04], [0.337, 10.001, 20.444], [0.677, 1.021, 16.729], [2.215, 2.049, 19.428], [1.702, 4.444, 17.399], [3.955, 4.76, 20.486], [3.62, 9.776, 20.332], [7.275, 5.805, 24.154], [3.775, 5.805, 24.154], [0.613, 0.838, 18.825], [9.025, 6.954, 24.575], [5.524, 9.759, 24.507], [5.526, 3.365, 20.913], [2.023, 4.513, 24.529], [5.526, 3.137, 23.061], [2.216, 5.882, 20.358], [8.895, 5.824, 20.448], [2.113, 2.312, 17.268], [0.275, 5.804, 24.153], [4.735, 7.842, 15.931], [3.773, 4.545, 22.575], [0.276, 0.548, 24.143], [2.633, 6.242, 17.354], [3.4, 3.82, 18.778], [0.35, 8.59, 18.903], [0.274, 4.546, 22.574], [5.525, 4.513, 24.528], [7.276, 4.547, 22.574], [2.035, 0.578, 20.852], [0.276, 2.023, 22.764], [9.028, 9.758, 24.508], [2.024, 6.954, 24.573], [5.97, 0.83, 16.293], [3.776, 7.269, 22.758], [0.274, 7.268, 22.756], [9.026, 8.384, 23.04], [0.479, 3.462, 18.91], [9.116, 3.35, 20.866], [2.027, 3.137, 23.06], [9.026, 1.697, 24.582], [7.275, 7.268, 22.757], [7.277, 2.023, 22.766], [2.009, 3.38, 20.976], [5.456, 3.71, 15.854], [0.268, 4.726, 20.451], [5.528, 1.698, 24.582], [2.026, 9.76, 24.508], [5.591, 5.784, 20.048], [9.179, 8.525, 20.874], [3.771, 9.793, 22.555], [3.351, 3.711, 11.374], [10.227, 9.906, 13.356], [2.049, 8.508, 20.842], [3.266, 8.617, 11.977], [0.305, 6.002, 18.671], [7.215, 9.836, 20.12], [8.085, 3.954, 16.077], [4.36, 5.711, 15.106], [7.73, 9.323, 13.324], [2.283, 4.306, 15.32], [6.967, 9.023, 15.927], [0.033, 4.494, 16.176], [1.181, 9.624, 16.449], [7.623, 3.776, 18.662], [5.787, 1.889, 14.314], [5.446, 2.314, 17.904], [1.176, 1.227, 14.745], [8.939, 6.273, 12.545]]}, "structure_after_r2SCAN": {"cell_angstrom": [10.5, 10.5, 30.0], "elements": "Si O O O O Si O Si O O O O O O O O Si O O O O Si Si O Si Si Si Si O O O O O O O O O Si O O O Si Si O O O Si O Si Si Si Si O O Si O O O O O O O Si Si O O Si Si O Si O O O O O O O Hf O O O O O O Hf Hf Hf Hf Hf Hf Hf O O Hf Hf Hf Hf Hf Hf Hf Hf Hf Hf O O O O O Hf O O O Hf O O Hf O O O O O O O O O O O O O Hf O O Hf O O O O O Hf O O O O O Ba Ba O O O Nd Ba Nd O O Ba O O O Nd Nd O O", "tags": "000001100110010111111111100010001000000110111110011101001001010011111110221112121112121112222121111112212212211121221112221222122211222211122112111111111111111111", "positions_angstrom": [[9.438, 1.567, 7.554], [3.667, 6.087, 7.713], [10.252, 8.343, 5.933], [7.912, 2.169, 7.706], [0.241, 3.894, 8.835], [2.781, 7.217, 13.006], [6.819, 5.513, 14.284], [0.986, 3.529, 7.461], [6.335, 0.138, 7.468], [6.869, 5.454, 11.567], [4.4, 0.041, 10.766], [3.45, 8.221, 9.236], [4.907, 9.695, 5.576], [1.156, 2.545, 10.878], [9.073, 8.654, 8.432], [0.522, 5.151, 13.926], [0.077, 6.058, 12.683], [6.985, 10.291, 10.772], [3.136, 7.514, 14.538], [2.272, 0.171, 12.378], [3.398, 5.755, 12.774], [7.359, 9.051, 11.755], [7.717, 5.354, 12.975], [9.08, 3.571, 10.358], [9.963, 4.856, 9.896], [6.342, 1.71, 7.823], [2.511, 9.424, 8.646], [1.383, 8.343, 6.136], [1.082, 7.339, 12.771], [2.467, 2.821, 7.584], [5.47, 8.047, 7.516], [5.261, 2.635, 7.007], [8.482, 3.935, 12.957], [9.355, 0.16, 6.773], [1.267, 4.969, 6.787], [10.402, 2.577, 6.698], [9.43, 6.233, 9.173], [3.481, 10.419, 5.988], [10.253, 1.352, 8.948], [1.959, 9.987, 10.037], [4.944, 6.296, 9.828], [2.72, 5.62, 6.466], [2.809, 0.654, 13.862], [6.158, 7.942, 11.685], [5.856, 1.776, 9.373], [3.924, -0.393, 14.388], [0.874, 3.773, 14.685], [7.583, 8.795, 6.188], [6.082, 9.27, 6.653], [5.802, 0.916, 10.765], [3.062, 9.808, 11.271], [8.672, 7.613, 9.551], [2.229, 6.995, 5.703], [9.378, 1.548, 11.715], [9.071, 9.065, 6.844], [2.196, 9.582, 5.418], [0.121, 2.679, 13.734], [1.453, 8.596, 7.742], [3.56, 4.339, 5.8], [7.152, 7.137, 9.448], [3.37, 10.364, 7.628], [8.742, 8.388, 11.001], [4.518, 7.212, 8.525], [3.714, 2.834, 6.487], [8.179, 1.658, 14.13], [0.283, 5.405, 11.202], [9.107, 2.44, 13.1], [6.242, 6.663, 10.704], [3.615, 2.011, 13.667], [10.188, 2.257, 10.397], [5.8, 1.91, 11.989], [3.457, 1.497, 5.557], [0.704, 8.923, 22.382], [4.208, 1.149, 22.591], [3.841, 8.041, 18.39], [9.669, 0.744, 16.905], [7.572, 0.164, 18.643], [7.706, -0.324, 23.971], [8.318, 7.334, 18.122], [7.702, 8.922, 22.384], [9.553, -0.254, 20.303], [5.754, 8.009, 20.722], [4.365, 0.19, 19.155], [5.954, 6.083, 24.402], [7.613, 3.73, 20.271], [4.206, -0.325, 23.97], [9.312, 1.151, 18.868], [9.8, 6.534, 19.028], [4.02, 8.82, 16.09], [2.455, 7.514, 22.867], [9.455, 2.267, 22.887], [9.453, 3.641, 24.356], [2.456, 0.826, 24.406], [2.51, 6.589, 18.786], [5.955, 7.513, 22.867], [0.758, 9.187, 20.279], [1.11, 0.29, 16.655], [2.614, 1.252, 19.298], [2.056, 3.697, 17.255], [4.404, 3.941, 20.326], [4.07, 8.981, 20.222], [7.704, 4.933, 23.981], [4.204, 4.934, 23.981], [0.965, 0.105, 18.73], [9.454, 6.082, 24.402], [5.953, 8.888, 24.334], [5.96, 2.499, 20.731], [2.453, 3.641, 24.356], [5.956, 2.265, 22.888], [2.691, 5.07, 20.159], [9.33, 4.955, 20.18], [2.504, 1.617, 17.086], [0.704, 4.932, 23.98], [5.276, 7.301, 15.986], [4.203, 3.673, 22.402], [0.706, -0.324, 23.97], [3.195, 5.38, 17.23], [3.883, 2.938, 18.667], [0.838, 7.798, 18.702], [0.704, 3.674, 22.4], [5.954, 3.641, 24.355], [7.705, 3.675, 22.401], [2.435, -0.235, 20.713], [0.705, 1.151, 22.591], [9.458, 8.886, 24.335], [2.454, 6.082, 24.4], [5.598, -0.365, 16.357], [4.205, 6.397, 22.585], [0.704, 6.396, 22.583], [9.455, 7.512, 22.867], [0.891, 2.66, 18.747], [9.516, 2.485, 20.676], [2.457, 2.265, 22.887], [9.456, 0.825, 24.409], [7.704, 6.396, 22.584], [7.707, 1.151, 22.592], [2.418, 2.562, 20.82], [5.837, 2.726, 15.889], [0.687, 3.875, 20.284], [5.958, 0.826, 24.409], [2.456, 8.888, 24.335], [6.058, 4.922, 19.873], [9.629, 7.644, 20.682], [4.2, 8.922, 22.382], [3.357, 3.421, 11.524], [10.29, 9.844, 12.936], [2.487, 7.69, 20.676], [3.267, 8.347, 11.921], [0.826, 5.189, 18.47], [7.687, 8.851, 19.961], [8.137, 3.704, 16.021], [4.418, 5.441, 15.07], [7.684, 9.432, 13.258], [2.433, 3.837, 15.143], [7.48, 8.356, 15.868], [0.243, 3.703, 16.184], [2.096, 9.131, 16.553], [7.913, 2.794, 18.502], [5.836, 1.166, 14.282], [5.803, 1.46, 17.876], [1.402, 0.542, 14.657], [8.996, 6.445, 12.934]]}, "notes_on_the_results": {"known_limit": "Where our DFT code holds a lanthanide's 4f shell in the core, it uses pslibrary's PAW files with an added f projector. That projector was set by agreement with VASP, so a repeat in VASP isn't wholly independent. "}, "run_times": ["melt and quench of 2 cells with the learned potential PET-MAD, 64 runs (162 atoms): 2,136 to 4,537 s each on 4 vCPUs (AMD EPYC, Intel Xeon).", "r²SCAN relaxation in our DFT code, 128 runs (162 atoms): 134 to 1,223 s each on 16 vCPUs (AMD EPYC, Intel Xeon).", "HSE06 single point in our DFT code, 4 runs (162 atoms): 414 to 756 s each on 16 vCPUs (AMD EPYC, Intel Xeon)."]}